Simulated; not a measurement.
{"property": "binding of a point defect to a dislocation", "host": "SiC", "host_structure": "zinc-blende", "dislocation": "90° Shockley partial", "burgers_vector": "1/6⟨112⟩, 1.78 Å long", "line": "⟨110⟩", "glide_plane": "{111}", "core": "C core", "form": "glide set, with the double-period reconstruction", "defect": "interstitial Si", "series": ["Interstitials at the 90° Shockley partial (C core; double period) in 3C-SiC, by defect", "Interstitial Si at the dislocations of 3C-SiC, by dislocation"], "definition": "The defect's energy in the perfect crystal less that at its best place found at the core, each over the same cell without it, so that a positive value means attraction. The defect is defined by the atoms added and removed, and may take any shape. The main value has the Fermi level at the middle of each method's own gap, and on each side the charge that HSE06 makes stable there, among those found. The cores' own bands keep their filling.", "cell": "A periodic cell of 576 atoms, 12.3 Å long along the line, has two straight dislocations of opposite sign, joined by a ribbon of intrinsic stacking fault. Each lies 15 Å from the nearest other, and the cell was strained to cancel its mean stress, except along the line. The two cores are chemically unlike. One dislocation takes the defect.", "method": "Plane-wave PAW DFT in our DFT code, at 0 K, with no vibrations or spin–orbit coupling. Every run has a cutoff of 330 eV (the middle of its fade, and below the program's default for many elements) and Gaussian smearing of 0.01 eV. r²SCAN relaxed the structures, at its own lattice. The values in HSE06 and a dielectric-dependent r²SCAN hybrid (15.3% exact exchange, which is 1/ε∞ in r²SCAN) are single points on those. Each supercell's energy follows our DFT code's search for lower electronic states, magnetic ones included. The reference is a perfect supercell of 576 atoms with the same length along the line. Forces are under 0.02 eV/Å, at the k-point (¼, ¼, ¼). Charged cells have Kumagai and Oba's correction, with r²SCAN's static permittivity (a mean of 9.8), and the two cells are aligned by the potential at the atoms farthest from the cores. A charge counts only where our own test finds its carriers bound to the defect, and not spread through the cell or along a core. A carrier that only a hybrid's own relaxation would trap is missed.", "search": "At the core the learned potential PET-MAD made 96 relaxations, from unlike hollows and other places and from random leaps. At each charge of the main search another learned potential relaxed 76 starts. In 216 more in all, the interstitial had changed places with a near atom. DFT relaxed 30 structures: the lowest of those, and at other charges its own lowest and some with a bond opened. The perfect crystal was searched likewise, with 15 in DFT.", "known_errors": "This kind of calculation missed its small check against measurements. In Si, r²SCAN binds neutral O 44% and neutral B 90% more strongly than measured, and neutral Au 53% more weakly, though measurements average over sites. A weaker check of sites, mostly against images of nitride alloys, passed with 9 of 10: in eight cases in GaN, AlN and diamond (four from one experiment) r²SCAN puts the solute on the observed side of the core, as its size alone would, and in GaN it picks the dislocation that gathers more Al, but not the one that gathers more Mg. Binding energies in other hosts, and the charge levels, are unchecked. In 15 repeats, a cell with 1.8 times the atoms changed r²SCAN's binding by 0.025 eV (3%) on average, and by up to 0.08 eV (20%) for a charged dopant in GaAs. In 5, a longer line changed it by 0.016 eV (1%) on average. In 29 random cases, two searches from different seeds, one twice as wide and neither with exchanges of atoms, gave main values within 0.05 eV in 25. For a vacancy and an interstitial in SiC they differed by 0.6 and 0.7 eV (19 and 66%). In 6 cases the energy at some charge differed by over 0.1 eV, so the other charges and the levels are less sure. On 67 bindings in 14 semiconductors, r²SCAN in VASP differed by 0.024 eV (2%) on average, and at most by 0.18 eV (43%), for Cu in InP. That leaves out five in which VASP ended in another spin state, and those in which it gave no value. In 58 tests of r²SCAN, PBEsol and RPBE on small cells, these settings gave forces within 0.5% of those at 600 eV with the default cores.", "doubts": ["Some of these results are doubtful; see the notes after them."], "charge": {"at_the_core": 1, "in_the_perfect_crystal": 3}, "binding_energy_eV": {"r²SCAN": 5.3, "HSE06": 4.93, "dielectric-dependent r²SCAN hybrid": 5.3}, "agreement": "All find attraction. They span 0.37 eV, or 7% of their mean size.", "by_charge": {"+3": {"r²SCAN at the core": "not calculated", "r²SCAN in the perfect crystal": "a central Si with 4 C at 1.83–1.84 Å, 1.0 μB"}, "+2": {"r²SCAN at the core": "a central Si with 4 C at 1.82–1.91 Å, 0.0 μB", "r²SCAN in the perfect crystal": "a central Si with 4 C at 1.83–1.84 Å, 0.0 μB", "binding_eV": {"r²SCAN": 5.5, "HSE06": 5.44}}, "+1": {"r²SCAN at the core": "a central Si with 4 C at 1.81–1.92 Å, 1.0 μB", "r²SCAN in the perfect crystal": "a central Si with 4 C at 1.83–1.84 Å, 1.0 μB", "binding_eV": {"r²SCAN": 6.34, "HSE06": 6.41}}, "0": {"r²SCAN at the core": "a central Si with 4 C at 1.82–1.94 Å, 0.0 μB", "r²SCAN in the perfect crystal": "2 Si + 2 C at 1.04–1.68 Å from the defect's middle, 0.0 μB", "binding_eV": {"r²SCAN": 6.54, "HSE06": 6.57}}, "−1": {"r²SCAN at the core": "a central Si with 4 C at 1.80–1.94 Å, 1.0 μB, and metastable, as freeing carriers to a band gains 0.06 eV", "r²SCAN in the perfect crystal": "leaves electrons in a band"}, "−2": {"r²SCAN at the core": "2 Si + 1 C at 0.71–1.68 Å from the defect's middle, 0.0 μB, but not stable while the clean core is neutral, so the core itself may hold these carriers", "r²SCAN in the perfect crystal": "leaves electrons in a band"}}, "charge_levels": {"about": "Transitions between the charges that count, in eV above the perfect crystal's valence edge, so with no shallow, hydrogen-like ones. HSE06 has only the charges that r²SCAN makes stable, or nearly so, in or near its gap, at the core or in the crystal. The core's are given only within the window in which the clean core stays neutral, as judged by the clean array's bands and by opening a bond to trap two carriers.", "r²SCAN": {"crystal's_gap": 1.72, "in_the_perfect_crystal": {"+3/+2": 1.28, "+2/0": 1.42}, "window": [0.52, 1.72], "at_the_core": {"+2/+1": 0.65, "+1/0": 1.16}, "binding_eV_with_the_Fermi_level_at_the_window's_ends": [4.74, 6.54]}, "HSE06": {"crystal's_gap": 2.23, "in_the_perfect_crystal": {"+3/+2": 1.74, "+2/0": 1.85}, "window": [0.55, 2.23], "at_the_core": {"+2/+1": 0.99, "+1/0": 1.57, "0/−1": 2.15}, "binding_eV_with_the_Fermi_level_at_the_window's_ends": [4.24, 6.65]}}, "by_place": {"about": "r²SCAN's binding at each unlike place that it relaxed, with the charge 0 there and in the perfect crystal.", "columns": ["x from the core's middle (Å)", "y", "the clean site's volume (% over the crystal's)", "nearest atoms", "binding (eV)"], "rows": [[0.4, 0.4, -0.5, "a central Si with 4 C at 1.82–1.94 Å", 6.54], [-0.2, 0.4, -0.5, "a central Si with 4 C at 1.81–1.94 Å", 6.36], [0.1, 0.4, -0.5, "2 Si + 1 C at 0.78–1.55 Å from the defect's middle", 6.25], [-0.8, 0.5, 1.0, "a central Si with 4 C + 1 Si at 1.75–2.12 Å", 6.13], [1.0, -0.4, -2.1, "a central Si with 3 C + 1 Si at 1.74–2.12 Å", 5.31], [-0.5, -0.2, -1.6, "2 C + 2 Si at 0.40–1.77 Å from the defect's middle", 5.12]]}, "structures_in_r²SCAN": {"about": "Of the main states. Atoms are given in Å from the middle of the defect, with z along the line, and at the core y normal to {111}. The crystal's nearest neighbours are 1.89 Å apart. An interstitial's clean site is the six nearest atoms of the clean cell.", "clean_core": {"period_ang": 6.16, "in_6.16_ang_of_line": {"rings_of_3_4_5_or_7_atoms": {"5": 4, "7": 8}, "atoms_without_their_four_usual_neighbours": {"C bonded to 1 C and 3 Si": 4}}, "shortest_and_longest_bonds_ang": {"Si–C": [1.82, 2.01], "C–C": [1.68, 1.69]}, "least_and_greatest_bond_angle_deg": [92, 136]}, "at_the_core": {"ang_from_the_core's_middle": 0.7, "side": "away from the extra half-plane (stretched)", "clean_site's_Voronoi_volume_percent_over_the_crystal's": -0.5, "electron's_potential_energy_at_the_clean_site_over_the_far_atoms'_eV": -0.5, "nearest_atoms": "a central Si with 4 C at 1.81–1.92 Å", "host_atoms_that_moved_over_0.3_bonds": 4, "moment_added_to_the_cell_muB": 1.0, "charge_correction_eV": 0.08, "atoms": ["Si 0.25 0.19 0.03", "C -0.60 -0.58 -1.37", "C -0.86 -0.61 1.29", "C 1.99 -0.42 -0.03", "C -0.24 2.05 0.00", "Si -2.15 -0.55 -0.17", "Si -0.46 -2.43 -1.56", "C -1.27 -0.39 2.62", "Si -0.02 0.18 -2.94", "Si -0.47 -2.51 1.49", "C 0.41 -3.04 -0.03", "Si 2.12 -2.32 -0.04", "Si 2.76 0.25 1.50", "Si 1.54 2.77 -0.04", "Si 2.72 0.23 -1.62", "Si -1.24 2.63 1.53", "Si -1.24 2.67 -1.57"]}, "in_the_perfect_crystal": {"nearest_atoms": "a central Si with 4 C at 1.83–1.84 Å", "host_atoms_that_moved_over_0.3_bonds": 0, "moment_added_to_the_cell_muB": 1.0, "charge_correction_eV": 0.89, "atoms": ["Si 0.00 0.00 0.00", "C -0.87 0.58 1.50", "C -0.87 0.58 -1.51", "C 1.74 0.58 0.00", "C 0.00 -1.83 0.00", "Si 0.97 1.36 1.68", "Si 0.97 1.36 -1.68", "Si -1.94 1.36 0.00", "Si -0.98 -1.39 1.70", "Si -0.98 -1.39 -1.70", "Si 1.97 -1.39 0.00"]}}, "notes_on_the_results": {"doubts": ["Our DFT code warned of gap_may_close in HSE06 and the dielectric-dependent r²SCAN hybrid.", "Our DFT code warned of replaced_spins in r²SCAN."]}, "run_times": ["r²SCAN relaxation of the host alone in the dipole's cell, with a search for lower electronic states, in our DFT code (576 atoms): 19 s on one H100.", "a search of a defect's sites and shapes, with the learned potential PET-MAD, 2 runs (576 atoms): 575 to 826 s each on 16 vCPUs (AMD EPYC).", "r²SCAN relaxation of the defect in the dipole's cell, with a search for lower electronic states, in our DFT code, 30 runs (577 atoms): 19 to 65 s each on one H100.", "relaxations with a learned potential, and not DFT, 18 runs (577 atoms): 8 to 43 s each on one shared H100.", "HSE06 single point of the defect in the dipole's cell, with a search for lower electronic states, in our DFT code, 5 runs (577 atoms): 30 to 34 s each on one H100.", "HSE06 single point of the host alone in the dipole's cell, with a search for lower electronic states, in our DFT code (576 atoms): 29 s on one H100.", "r²SCAN relaxation of carriers that the clean core traps, in the dipole's cell, with a search for lower electronic states, in our DFT code, 2 runs (576 atoms): 24 to 63 s each on one H100.", "dielectric-dependent r²SCAN hybrid single point of the defect in the dipole's cell, with a search for lower electronic states, in our DFT code (577 atoms): 44 s on one H100.", "dielectric-dependent r²SCAN hybrid single point of the host alone in the dipole's cell, with a search for lower electronic states, in our DFT code (576 atoms): 43 s on one H100.", "r²SCAN relaxation of the host alone in the perfect supercell, with a search for lower electronic states, in our DFT code (576 atoms): 245 s on 16 vCPUs (AMD EPYC).", "r²SCAN relaxation of the defect in the perfect supercell, with a search for lower electronic states, in our DFT code, 15 runs (577 atoms): 18 to 37 s each on one H100.", "HSE06 single point of the defect in the perfect supercell, with a search for lower electronic states, in our DFT code, 4 runs (577 atoms): 30 to 58 s each on one H100.", "HSE06 single point of the host alone in the perfect supercell, with a search for lower electronic states, in our DFT code (576 atoms): 29 s on one H200.", "dielectric-dependent r²SCAN hybrid single point of the defect in the perfect supercell, with a search for lower electronic states, in our DFT code (577 atoms): 46 s on one H100.", "dielectric-dependent r²SCAN hybrid single point of the host alone in the perfect supercell, with a search for lower electronic states, in our DFT code (576 atoms): 36 s on one H200."]}